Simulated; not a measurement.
{"step": "Al(CH3CH(CH2)CH3)3F* → Al(CH3CH(CH2)CH3)2F* + CH3CH(CH2)CH3*", "abbreviations": {"CH3CH(CH2)CH3": "isobutyl, C4H9"}, "face": "RuAl(110)", "about": "Part of a network of reactions for the thermal atomic layer deposition of RuAl on itself. The slab was cut from the crystal at rev-vdW-DF2's lattice (a = 2.993 Å), and is 6.3 Å thick, with its lowest 50% of atoms held and Al and Ru outermost. In rev-vdW-DF2 its surface energy is 42% above that of the lowest face that was tried, (100), at chemical potentials midway between those of the film's equilibria with its two neighbouring solids. In rev-vdW-DF2's tests of this slab with Cl, CO and an adatom, a finer k-mesh than the energies' moved an energy of adsorption by up to 0.007 eV (0.4%), a wider cell (where the site was the same) by 0.01 eV (0.6%), and more held layers by 0.05 eV (2.7%), where the percentages are of those energies' mean size. The clean slab has no moment in rev-vdW-DF2, but r²SCAN+rVV10 has a magnetic state that is 1 meV an atom lower, which isn't used.", "method": "Plane-wave PAW DFT in our DFT code. rev-vdW-DF2 made the structures and vibrations, from starts that learned potentials proposed, and r²SCAN+rVV10, optB88-vdW and RPBE are single points on those structures. optB88-vdW is close kin to rev-vdW-DF2, so their agreement shows little, and RPBE has no dispersion, so it binds large fragments too weakly. A star marks what is adsorbed. Each fragment is alone in its cell on a clean face, where a film that grows is crowded and rough. Energies are electronic, with no zero-point energy unless they say so. The slab is Al56Ru56, with its lowest 56 atoms held, in a cell of 1.77 nm² by 25 Å, with a dipole correction. Its k-mesh is 2×2 shifted for structures and 3×3 shifted for energies, which are extrapolated from a Gaussian smearing of 0.2 eV. Each energy had a search for lower electronic states. rev-vdW-DF2's also tested for a magnet, and the other methods have spin only where it found one. Wavenumbers are with the slab held still, so by the reduced mass the stretch of a bond to one of its atoms is too low, by up to about half where that atom is much the lighter. Reactants and products are each at their lowest found, and apart, from runs that aren't among those timed here. Atoms count as bonded within 1.22 times the sum of their covalent radii plus 0.1 Å, and hollows of different stacking aren't told apart.", "search": "The learned potential PET-MAD began 18 scans and 40 guesses with the bonds half made, and refined the lowest, which it also tried at 24 other places. Another learned potential climbed from 32 copies of the lowest tops. DFT tried 4 of the lowest paths, and a lower one may exist. Moves between sites and conformers are taken to be faster than the step. One calculator jumped between all these structures, which is the likely cause of any warning on its trajectory's energy.", "known_errors": ["Against 15 barriers of small molecules on Ru, Rh, Ir and NiAl, derived from measurements (three are those of functionals that match molecular beams, one of them RPBE), the mean absolute error was 0.41 eV (46% of the mean size) in rev-vdW-DF2, 0.50 (55%) in r²SCAN+rVV10, 0.35 (39%) in optB88-vdW and 0.16 (18%) in RPBE. On average rev-vdW-DF2 put the 7 from the gas 0.56 eV (77%) too low, the 5 splittings on the surface 0.29 eV (31%) too low and the 3 recombinations 0.28 eV (22%) too high. In rev-vdW-DF2, 29 differences between them of over 0.2 eV (0.87 on average) were 58% off, and 86% had the right sign. So rev-vdW-DF2 missed our pass mark (0.2 eV and 25%, with differences under 50% off and 85% right in sign). RPBE met it. Trends between faces are barely tested. No measured case had a halogen, a precursor or a large ligand, or was on Mo or a silicide.", "In all 26 whole reactions that were checked against tabulated enthalpies (of metal halides, carbonyls and RuO₄), all four methods put the way from the gaseous precursor to the film too far uphill, by a mean 1.6 to 1.9 eV a molecule (47% to 57% of the mean size). Their spread doesn't show this error, and how it's shared among the steps is unknown.", "A random 162 steps were searched again on PET-MAD alone, about three times as hard and from another seed. In rev-vdW-DF2 its top was over 0.1 eV lower (about 14% of a typical barrier) in 24, and that much higher in 11. Only 10 of the lower ones were converged saddles that lead to the products, and those were at most 0.5 eV lower.", "As a test of the program alone, VASP made r²SCAN+rVV10 single points on the same structures for 1099 steps of smaller fragments without spin. Its barriers differed from our DFT code's by a mean 0.004 eV (0.6% of their mean size), and by at most 0.03."], "outcome": "The top is a saddle that was converged on DFT's forces, with a negative curvature along its mode. DFT relaxations from its two sides gave the structures before and after it. Those could stop at 0.05 eV/Å, so either may be a shelf and no true minimum. The Al–C distance is already 2.56 Å in the minimum before this saddle, which is past what counts as a bond. DFT also followed that first stretch, and its top lies 0.02 eV lower in rev-vdW-DF2.", "top_above_the_reactants_eV": {"rev-vdW-DF2": 0.3, "r²SCAN+rVV10": 0.32, "optB88-vdW": 0.4, "RPBE": 0.34, "range": "0.10 eV, 29% of their mean size (0.10 eV without RPBE)"}, "reaction_energy_eV": {"rev-vdW-DF2": -1.18, "r²SCAN+rVV10": -1.34, "optB88-vdW": -0.83, "RPBE": -1.03, "range": "0.51 eV, 47% of their mean size (0.51 eV without RPBE)", "signs": "agree"}, "rates": {"about": "By transition-state theory, at kT/h over the highest in free energy of the top and the two sides, with no tunnelling, diffusion or count of equivalent paths. Where two fragments meet, a constant is per site, and is to be multiplied by both coverages. The adsorbate's atoms vibrate harmonically on a rigid slab, with imaginary modes and those under 50 cm⁻¹ raised to that, which understates the entropy of what is loosely bound.", "°C": [200, 300, 400], "forward": {"rev-vdW-DF2_zero_point_change_to_the_top_eV": -0.01, "rev-vdW-DF2_prefactor_over_the_top_at_300_°C_per_s": "2.4e+13", "log10_rate_constant_per_s": {"rev-vdW-DF2": [10.2, 10.8, 11.2], "r²SCAN+rVV10": [10.0, 10.6, 11.1], "optB88-vdW": [9.2, 10.0, 10.5], "RPBE": [9.8, 10.5, 11.0], "range": [1.0, 0.8, 0.7], "range_without_RPBE": [1.0, 0.8, 0.7]}}, "backward": {"rev-vdW-DF2_zero_point_change_to_the_top_eV": 0.04, "rev-vdW-DF2_prefactor_over_the_top_at_300_°C_per_s": "1.4e+13", "log10_rate_constant_per_s": {"rev-vdW-DF2": [-3.2, -0.3, 1.7], "r²SCAN+rVV10": [-5.0, -1.8, 0.4], "optB88-vdW": [-0.4, 2.0, 3.7], "RPBE": [-1.9, 0.8, 2.6], "range": [4.6, 3.8, 3.3], "range_without_RPBE": [4.6, 3.8, 3.3]}}}, "in_rev-vdW-DF2": {"apart": {"Al(CH3CH(CH2)CH3)3F*": "H to 1 Ru; F to 1 Al", "Al(CH3CH(CH2)CH3)2F*": "Al to 1 Al and 2 Ru; C to 1 Ru; H to 1 Ru", "CH3CH(CH2)CH3*": "C to 1 Al and 2 Ru; H to 1 Ru (×2); C to 1 Ru"}, "along_the_path": {"before": {"eV_against_the_top_on_the_structures_mesh": -0.08, "parting_Al1–C15_Å": 2.56, "bonded": "C to 1 Ru; H to 1 Ru; F to 1 Al"}, "top": {"eV_against_the_top_on_the_structures_mesh": 0.0, "parting_Al1–C15_Å": 2.81, "bonded": "C to 1 Al and 1 Ru; H to 1 Ru; F to 1 Al"}, "after": {"eV_against_the_top_on_the_structures_mesh": -0.19, "parting_Al1–C15_Å": 3.4, "bonded": "C to 1 Al and 2 Ru; H to 1 Ru (×2); C to 1 Ru; F to 1 Al"}}, "at_the_top": {"bonds_to_the_slab_Å": {"C15–Ru(s)": [2.25], "C15–Al(s)": [2.5], "H19–Ru(s)": [1.88], "F41–Al(s)": [2.05]}, "own_bonds_Å": {"Al1–C2": 1.97, "C2–C5": 1.54, "C5–C7": 1.53, "C5–C11": 1.53, "C15–C18": 1.53, "C18–H19": 1.17, "C18–C20": 1.53, "C18–C24": 1.53, "Al1–C28": 1.97, "C28–C31": 1.54, "C31–C33": 1.53, "C31–C37": 1.53, "Al1–F41": 1.74}, "bader_charge_e": -0.59, "bader_charges_e": {"Al1": 2.27, "C2": -0.7, "C5": 0.09, "C7": 0.01, "C11": 0.01, "C15": -0.4, "C18": 0.05, "C20": 0.02, "C24": 0.02, "C28": -0.69, "C31": 0.07, "C33": 0.01, "C37": 0.01, "F41": -0.95}, "work_function_eV": {"clean": 4.91, "with_it": 4.01}, "d_band_centre_of_the_bonded_atoms_when_clean_eV": -0.83, "largest_move_of_a_slab_atom_Å": 0.13, "wavenumbers_cm-1": "71i 32 41 46 54 55 61 76 82 92 107 119 123 130 147 164 172 176 206 217 222 245 247 250 274 283 286 323 339 372 384 387 413 418 477 488 548 554 606 639 670 678 785 795 801 847 874 890 898 930 932 935 938 942 944 983 998 1014 1017 1050 1076 1089 1132 1154 1156 1166 1168 1172 1181 1201 1241 1256 1292 1302 1309 1340 1343 1345 1359 1361 1367 1384 1385 1389 1417 1420 1422 1428 1429 1430 1438 1441 1442 1446 1447 1459 2219 2498 2628 2686 2862 2870 2894 2899 2907 2912 2915 2923 2923 2942 2943 2960 2968 2977 2978 2982 2983 2983 2990 2997 3002 3005 3007", "structure_Å": "Al1 0.00 0.00 3.60; C2 -1.35 0.70 4.85; H3 -0.78 0.96 5.76; H4 -2.03 -0.12 5.16; C5 -2.19 1.92 4.41; H6 -2.87 2.16 5.25; C7 -1.33 3.16 4.16; H8 -1.96 4.04 3.95; H9 -0.70 3.40 5.03; H10 -0.67 3.02 3.29; C11 -3.09 1.62 3.21; H12 -3.79 2.45 3.02; H13 -3.68 0.70 3.34; H14 -2.47 1.50 2.28; C15 -1.31 -1.87 1.96; H16 -1.85 -0.94 2.25; H17 -0.21 -1.79 2.22; C18 -1.96 -3.07 2.64; H19 -2.43 -3.85 1.91; C20 -3.15 -2.67 3.52; H21 -3.86 -2.03 2.97; H22 -3.70 -3.56 3.87; H23 -2.80 -2.11 4.40; C24 -0.96 -3.92 3.43; H25 -0.08 -4.19 2.82; H26 -0.60 -3.35 4.31; H27 -1.42 -4.85 3.79; C28 1.70 -0.91 3.97; H29 1.87 -0.91 5.06; H30 1.65 -1.98 3.68; C31 2.91 -0.25 3.28; H32 2.72 -0.27 2.16; C33 4.20 -1.04 3.53; H34 5.06 -0.58 3.03; H35 4.11 -2.08 3.16; H36 4.41 -1.08 4.61; C37 3.09 1.21 3.69; H38 2.20 1.82 3.45; H39 3.94 1.67 3.16; H40 3.27 1.29 4.77; F41 0.04 0.92 2.12; Al(s) -2.48 -0.94 -0.05; Ru(s) -0.08 -1.89 0.07; Ru(s) -2.46 -3.59 0.05; Al(s) -0.01 0.74 0.08"}}, "notes": ["Whatever has over nine atoms other than H is in a wider cell than the rest. Each energy is taken against its own cell's clean slab."], "run_times": ["a search for a fragment's poses with the learned potential PET-MAD (153 atoms): 1,490 s on 16 vCPUs (Intel Xeon).", "a search for a step's saddles with the learned potential PET-MAD (153 atoms): 2,077 s on 16 vCPUs (Intel Xeon).", "rev-vdW-DF2 search for a saddle and its ends in our DFT code, with the learned potential PET-MAD choosing the steps, 3 runs (153 atoms): 842 to 2,575 s each on 16 vCPUs (AMD EPYC, Intel Xeon).", "rev-vdW-DF2 relaxation of a slab in our DFT code (112 atoms): 59 s on 16 vCPUs (Intel Xeon).", "rev-vdW-DF2 single point on a slab in our DFT code, with a search for lower electronic states, 3 runs (112 to 153 atoms): 43 to 1,091 s each on 16 vCPUs (AMD EPYC, Intel Xeon).", "r²SCAN+rVV10 single point on a slab in our DFT code, with a search for lower electronic states, 2 runs (112 to 153 atoms): 177 to 904 s each on 16 vCPUs (AMD EPYC, Intel Xeon).", "optB88-vdW single point on a slab in our DFT code, with a search for lower electronic states, 2 runs (112 to 153 atoms): 120 to 302 s each on 16 vCPUs (Intel Xeon).", "RPBE single point on a slab in our DFT code, with a search for lower electronic states, 2 runs (112 to 153 atoms): 59 to 69 s each on 16 vCPUs (AMD EPYC).", "searches for saddles and their ends with a learned potential, and not DFT (153 atoms): 14 s on one shared H100.", "rev-vdW-DF2 force constants of an adsorbate by finite differences in our DFT code, 7 runs (153 atoms): 907 to 3,460 s each on 16 vCPUs (AMD EPYC, Intel Xeon)."]}